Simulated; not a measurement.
{"series": "Wet etching of Si(CH₂SiH₃)(OH)₂–NHSiH₃, with 3 further water molecules", "what_changes": "the etchant", "about": "These values are gathered from the members' own records, and the series may have further members that aren't given here. A pair of members is compared in the methods that have both. The methods disagree on it if two put it in opposite orders, each by more than any stated margin, and it's otherwise too close to tell if one is within that margin. Signs are counted likewise. A percentage is null where the mean size is within the margin. Agreement between methods doesn't show that they're right.", "quantities": [{"quantity": "the free-energy barrier at 25 °C, in kJ/mol, as the largest rise from the separate reactants, their complex or an intermediate", "methods_and_checks": ["Each cluster is a free molecule, whose name gives the bond that breaks after a dash, or as atoms 1 and 2 of its SMILES, and one step's rate isn't a film's etch rate. The functionals' values are def2-TZVPD single points by PySCF 2.15.1, in SMD water unless another continuum is named, on B3LYP-D4's structures, which a learned potential proposed, and with B3LYP-D4's vibrations. Any CCSD(T) is Psi4 1.11's DLPNO, with MP2's correction to the basis limit and ωB97M-V's solvation. The separate reactants are the cluster alone, and the etchant with its waters, each at 1 mol/L but for water, which is pure. Every method's barrier is along the path whose top is the lowest found by ωB97M-V, though it may start from a minimum beside that path, and every method's highest free energy is on that same path, which needn't be the lowest by the other methods. These calculations missed their check against measurements. ωB97M-V's barriers are 13 kJ/mol (17%) off on average for molecules in water, and order 49 of 53 clearly different pairs rightly, but its differences are about as far off as the measured ones are large. Against films' etch rates it's 27 kJ/mol (30%) off for Si, Ge and their compounds, and 44 (54%) too low for metals' oxides. It orders only 24 of 35 clear pairs of films rightly, and wrongly makes nitride faster than silica in dilute HF, and Ge slower than Si in H₂O₂.", {"for": ["OH⁻", "H₃O⁺ (hydrolysis)", "water, helped by H₃PO₄", "water, helped by NH₃", "OH⁻ with N(CH₃)₄⁺"], "about": "Water's own path also runs in such a bath, so a barrier above water's doesn't mean that this etchant slows the step."}, {"for": ["two HF", "HF with H₃O⁺", "F⁻ with NH₄⁺", "HF₂⁻ with NH₄⁺", "HF with HCl", "HF with H₃PO₄", "H₃PO₄ with H₃O⁺", "OH⁻ with N(CH₃)₄⁺"], "about": "The etchant's parts start together, and the cost of bringing them together from a dilute bath is left out."}], "members": [{"member": "water", "note": "Direct.", "ωB97M-V": 94.2, "PBE0-D3(BJ)": 93.0, "r²SCAN-D4": 85.9, "LC-ωPBE-D3(BJ)": 95.5, "ωB97M-V in C-PCM": 103.6}, {"member": "OH⁻", "note": "Associative.", "ωB97M-V": 73.3, "PBE0-D3(BJ)": 74.3, "r²SCAN-D4": 66.7, "LC-ωPBE-D3(BJ)": 74.0, "ωB97M-V in C-PCM": 71.2}, {"member": "H₃O⁺ (hydrolysis)", "note": "Associative.", "ωB97M-V": 44.9, "PBE0-D3(BJ)": 42.9, "r²SCAN-D4": 41.4, "LC-ωPBE-D3(BJ)": 45.5, "ωB97M-V in C-PCM": 44.0}, {"member": "HF", "note": "Associative.", "ωB97M-V": 52.0, "PBE0-D3(BJ)": 55.2, "r²SCAN-D4": 47.1, "LC-ωPBE-D3(BJ)": 53.3, "ωB97M-V in C-PCM": 59.3}, {"member": "F⁻", "note": "Associative.", "ωB97M-V": 80.5, "PBE0-D3(BJ)": 77.0, "r²SCAN-D4": 64.0, "LC-ωPBE-D3(BJ)": 85.6, "ωB97M-V in C-PCM": 75.3}, {"member": "HF₂⁻", "note": "Associative.", "ωB97M-V": 73.9, "PBE0-D3(BJ)": 75.4, "r²SCAN-D4": 64.6, "LC-ωPBE-D3(BJ)": 77.6, "ωB97M-V in C-PCM": 81.4}, {"member": "two HF", "note": "Associative. Its zero leaves out the coming together of HF and HF from a dilute bath, whose free energy is +4 kJ/mol by ωB97M-V at 1 mol/L, from three waters round each.", "ωB97M-V": 40.6, "PBE0-D3(BJ)": 44.7, "r²SCAN-D4": 38.4, "LC-ωPBE-D3(BJ)": 42.9, "ωB97M-V in C-PCM": 44.6}, {"member": "H₂F₃⁻", "note": "Associative.", "ωB97M-V": 53.6, "PBE0-D3(BJ)": 59.2, "r²SCAN-D4": 46.0, "LC-ωPBE-D3(BJ)": 61.2, "ωB97M-V in C-PCM": 63.5}, {"member": "HF with H₃O⁺", "note": "Associative. Its zero leaves out the coming together of HF and H₃O⁺ from a dilute bath, whose free energy is +21 kJ/mol by ωB97M-V at 1 mol/L, from three waters round each.", "ωB97M-V": 23.2, "PBE0-D3(BJ)": 28.0, "r²SCAN-D4": 25.2, "LC-ωPBE-D3(BJ)": 27.0, "ωB97M-V in C-PCM": 16.9}, {"member": "F⁻ with NH₄⁺", "note": "Associative. Its zero leaves out the coming together of F⁻ and NH₄⁺ from a dilute bath, whose free energy is −6 kJ/mol by ωB97M-V at 1 mol/L, from three waters round each.", "ωB97M-V": 63.4, "PBE0-D3(BJ)": 62.9, "r²SCAN-D4": 58.4, "LC-ωPBE-D3(BJ)": 68.7, "ωB97M-V in C-PCM": 61.0}, {"member": "HF₂⁻ with NH₄⁺", "note": "Associative. Its zero leaves out the coming together of HF₂⁻ and NH₄⁺ from a dilute bath, whose free energy is +11 kJ/mol by ωB97M-V at 1 mol/L, from three waters round each.", "ωB97M-V": 57.6, "PBE0-D3(BJ)": 62.3, "r²SCAN-D4": 51.7, "LC-ωPBE-D3(BJ)": 60.5, "ωB97M-V in C-PCM": 68.5}, {"member": "HF with HCl", "note": "Associative. Its zero leaves out the coming together of Cl⁻, H₃O⁺ and HF from a dilute bath, whose free energy is +45 kJ/mol by ωB97M-V at 1 mol/L, from three waters round each.", "ωB97M-V": 22.6, "PBE0-D3(BJ)": 32.0, "r²SCAN-D4": 25.4, "LC-ωPBE-D3(BJ)": 27.3, "ωB97M-V in C-PCM": 22.8}, {"member": "HF with H₃PO₄", "note": "Associative. Its zero leaves out the coming together of HF and H₃PO₄ from a dilute bath, whose free energy is +3 kJ/mol by ωB97M-V at 1 mol/L, from three waters round each.", "ωB97M-V": 44.0, "PBE0-D3(BJ)": 45.2, "r²SCAN-D4": 38.8, "LC-ωPBE-D3(BJ)": 46.5, "ωB97M-V in C-PCM": 52.9}, {"member": "H₃PO₄", "note": "Associative.", "ωB97M-V": 39.3, "PBE0-D3(BJ)": 37.0, "r²SCAN-D4": 35.6, "LC-ωPBE-D3(BJ)": 38.6, "ωB97M-V in C-PCM": 42.9}, {"member": "H₂PO₄⁻", "note": "Associative.", "ωB97M-V": 63.4, "PBE0-D3(BJ)": 58.5, "r²SCAN-D4": 54.3, "LC-ωPBE-D3(BJ)": 60.9, "ωB97M-V in C-PCM": 69.2}, {"member": "H₃PO₄ with H₃O⁺", "note": "Associative. Its zero leaves out the coming together of H₃PO₄ and H₃O⁺ from a dilute bath, whose free energy is +10 kJ/mol by ωB97M-V at 1 mol/L, from three waters round each.", "ωB97M-V": 49.5, "PBE0-D3(BJ)": 43.6, "r²SCAN-D4": 43.9, "LC-ωPBE-D3(BJ)": 52.1, "ωB97M-V in C-PCM": 61.4}, {"member": "water, helped by H₃PO₄", "note": "Associative.", "ωB97M-V": 41.8, "PBE0-D3(BJ)": 43.8, "r²SCAN-D4": 38.7, "LC-ωPBE-D3(BJ)": 42.4, "ωB97M-V in C-PCM": 45.5}, {"member": "water, helped by NH₃", "note": "Associative.", "ωB97M-V": 76.3, "PBE0-D3(BJ)": 67.8, "r²SCAN-D4": 60.1, "LC-ωPBE-D3(BJ)": 72.1, "ωB97M-V in C-PCM": 78.1}, {"member": "OH⁻ with N(CH₃)₄⁺", "note": "Associative. Its zero leaves out the coming together of C₄H₁₂N⁺ and OH⁻ from a dilute bath, whose free energy is +6 kJ/mol by ωB97M-V at 1 mol/L, from three waters round each.", "ωB97M-V": 67.3, "PBE0-D3(BJ)": 71.2, "r²SCAN-D4": 65.8, "LC-ωPBE-D3(BJ)": 67.2, "ωB97M-V in C-PCM": 77.3}, {"member": "HO₂⁻, keeping its O–O bond", "note": "Associative.", "ωB97M-V": 65.1, "PBE0-D3(BJ)": 60.8, "r²SCAN-D4": 52.6, "LC-ωPBE-D3(BJ)": 68.2, "ωB97M-V in C-PCM": 64.3}], "agreement": {"margin": 4.0, "all methods": {"on_each_member's_sign": {"agree": 20, "disagree": 0}, "on_each_pair's_order": {"agree": 141, "disagree": 8, "too_close_to_tell": 41}}, "PBE0-D3(BJ) against ωB97M-V": {"on_each_member's_sign": {"agree": 20, "disagree": 0}, "on_each_pair's_order": {"agree": 154, "disagree": 0, "too_close_to_tell": 36}, "mean_difference": 0.415, "mean_absolute_difference_as_percent_of_the_mean_size": 6.6, "mean_absolute_difference_in_changes_between_members_as_percent_of_their_mean_size": 24.1}, "r²SCAN-D4 against ωB97M-V": {"on_each_member's_sign": {"agree": 20, "disagree": 0}, "on_each_pair's_order": {"agree": 156, "disagree": 1, "too_close_to_tell": 33}, "mean_difference": -6.09, "mean_absolute_difference_as_percent_of_the_mean_size": 11.7, "mean_absolute_difference_in_changes_between_members_as_percent_of_their_mean_size": 26.2}, "LC-ωPBE-D3(BJ) against ωB97M-V": {"on_each_member's_sign": {"agree": 20, "disagree": 0}, "on_each_pair's_order": {"agree": 165, "disagree": 0, "too_close_to_tell": 25}, "mean_difference": 2.03, "mean_absolute_difference_as_percent_of_the_mean_size": 4.9, "mean_absolute_difference_in_changes_between_members_as_percent_of_their_mean_size": 14.5}, "ωB97M-V in C-PCM against ωB97M-V": {"on_each_member's_sign": {"agree": 20, "disagree": 0}, "on_each_pair's_order": {"agree": 152, "disagree": 4, "too_close_to_tell": 34}, "mean_difference": 3.86, "mean_absolute_difference_as_percent_of_the_mean_size": 10.0, "mean_absolute_difference_in_changes_between_members_as_percent_of_their_mean_size": 30.2}}}, {"quantity": "the path's highest free energy above the separate reactants at 25 °C, in kJ/mol", "methods_and_checks": ["Each cluster is a free molecule, whose name gives the bond that breaks after a dash, or as atoms 1 and 2 of its SMILES, and one step's rate isn't a film's etch rate. The functionals' values are def2-TZVPD single points by PySCF 2.15.1, in SMD water unless another continuum is named, on B3LYP-D4's structures, which a learned potential proposed, and with B3LYP-D4's vibrations. Any CCSD(T) is Psi4 1.11's DLPNO, with MP2's correction to the basis limit and ωB97M-V's solvation. The separate reactants are the cluster alone, and the etchant with its waters, each at 1 mol/L but for water, which is pure. Every method's barrier is along the path whose top is the lowest found by ωB97M-V, though it may start from a minimum beside that path, and every method's highest free energy is on that same path, which needn't be the lowest by the other methods. These calculations missed their check against measurements. ωB97M-V's barriers are 13 kJ/mol (17%) off on average for molecules in water, and order 49 of 53 clearly different pairs rightly, but its differences are about as far off as the measured ones are large. Against films' etch rates it's 27 kJ/mol (30%) off for Si, Ge and their compounds, and 44 (54%) too low for metals' oxides. It orders only 24 of 35 clear pairs of films rightly, and wrongly makes nitride faster than silica in dilute HF, and Ge slower than Si in H₂O₂.", {"for": ["OH⁻", "H₃O⁺ (hydrolysis)", "water, helped by H₃PO₄", "water, helped by NH₃", "OH⁻ with N(CH₃)₄⁺"], "about": "Water's own path also runs in such a bath, so a barrier above water's doesn't mean that this etchant slows the step."}, {"for": ["two HF", "HF with H₃O⁺", "F⁻ with NH₄⁺", "HF₂⁻ with NH₄⁺", "HF with HCl", "HF with H₃PO₄", "H₃PO₄ with H₃O⁺", "OH⁻ with N(CH₃)₄⁺"], "about": "The etchant's parts start together, and the cost of bringing them together from a dilute bath is left out."}], "members": [{"member": "water", "ωB97M-V": 94.2, "PBE0-D3(BJ)": 93.0, "r²SCAN-D4": 85.9, "LC-ωPBE-D3(BJ)": 95.5, "ωB97M-V in C-PCM": 103.6}, {"member": "OH⁻", "ωB97M-V": 62.9, "PBE0-D3(BJ)": 62.7, "r²SCAN-D4": 52.1, "LC-ωPBE-D3(BJ)": 67.2, "ωB97M-V in C-PCM": 61.3}, {"member": "H₃O⁺ (hydrolysis)", "ωB97M-V": 44.9, "PBE0-D3(BJ)": 42.9, "r²SCAN-D4": 41.4, "LC-ωPBE-D3(BJ)": 45.5, "ωB97M-V in C-PCM": 44.0}, {"member": "HF", "ωB97M-V": 52.0, "PBE0-D3(BJ)": 55.2, "r²SCAN-D4": 47.1, "LC-ωPBE-D3(BJ)": 53.3, "ωB97M-V in C-PCM": 59.3}, {"member": "F⁻", "ωB97M-V": 80.5, "PBE0-D3(BJ)": 77.0, "r²SCAN-D4": 64.0, "LC-ωPBE-D3(BJ)": 85.6, "ωB97M-V in C-PCM": 75.3}, {"member": "HF₂⁻", "ωB97M-V": 73.9, "PBE0-D3(BJ)": 75.4, "r²SCAN-D4": 64.6, "LC-ωPBE-D3(BJ)": 77.6, "ωB97M-V in C-PCM": 81.4}, {"member": "two HF", "ωB97M-V": 40.6, "PBE0-D3(BJ)": 44.7, "r²SCAN-D4": 38.4, "LC-ωPBE-D3(BJ)": 42.9, "ωB97M-V in C-PCM": 44.6}, {"member": "H₂F₃⁻", "ωB97M-V": 53.6, "PBE0-D3(BJ)": 59.2, "r²SCAN-D4": 46.0, "LC-ωPBE-D3(BJ)": 61.2, "ωB97M-V in C-PCM": 63.5}, {"member": "HF with H₃O⁺", "ωB97M-V": 23.2, "PBE0-D3(BJ)": 28.0, "r²SCAN-D4": 25.2, "LC-ωPBE-D3(BJ)": 27.0, "ωB97M-V in C-PCM": 16.9}, {"member": "F⁻ with NH₄⁺", "ωB97M-V": 63.4, "PBE0-D3(BJ)": 62.9, "r²SCAN-D4": 58.4, "LC-ωPBE-D3(BJ)": 68.7, "ωB97M-V in C-PCM": 61.0}, {"member": "HF₂⁻ with NH₄⁺", "ωB97M-V": 57.6, "PBE0-D3(BJ)": 62.3, "r²SCAN-D4": 51.7, "LC-ωPBE-D3(BJ)": 60.5, "ωB97M-V in C-PCM": 68.5}, {"member": "HF with HCl", "ωB97M-V": 22.0, "PBE0-D3(BJ)": 29.4, "r²SCAN-D4": 25.4, "LC-ωPBE-D3(BJ)": 27.3, "ωB97M-V in C-PCM": 16.8}, {"member": "HF with H₃PO₄", "ωB97M-V": 44.0, "PBE0-D3(BJ)": 45.2, "r²SCAN-D4": 38.8, "LC-ωPBE-D3(BJ)": 46.5, "ωB97M-V in C-PCM": 52.9}, {"member": "H₃PO₄", "ωB97M-V": 39.3, "PBE0-D3(BJ)": 37.0, "r²SCAN-D4": 35.6, "LC-ωPBE-D3(BJ)": 38.6, "ωB97M-V in C-PCM": 42.9}, {"member": "H₂PO₄⁻", "ωB97M-V": 63.4, "PBE0-D3(BJ)": 58.5, "r²SCAN-D4": 54.3, "LC-ωPBE-D3(BJ)": 60.9, "ωB97M-V in C-PCM": 69.2}, {"member": "H₃PO₄ with H₃O⁺", "ωB97M-V": 49.5, "PBE0-D3(BJ)": 43.6, "r²SCAN-D4": 43.9, "LC-ωPBE-D3(BJ)": 52.1, "ωB97M-V in C-PCM": 61.4}, {"member": "water, helped by H₃PO₄", "ωB97M-V": 41.8, "PBE0-D3(BJ)": 43.8, "r²SCAN-D4": 38.7, "LC-ωPBE-D3(BJ)": 42.4, "ωB97M-V in C-PCM": 45.5}, {"member": "water, helped by NH₃", "ωB97M-V": 76.3, "PBE0-D3(BJ)": 67.8, "r²SCAN-D4": 60.1, "LC-ωPBE-D3(BJ)": 72.1, "ωB97M-V in C-PCM": 78.1}, {"member": "OH⁻ with N(CH₃)₄⁺", "ωB97M-V": 52.4, "PBE0-D3(BJ)": 55.8, "r²SCAN-D4": 48.0, "LC-ωPBE-D3(BJ)": 55.6, "ωB97M-V in C-PCM": 56.4}, {"member": "HO₂⁻, keeping its O–O bond", "ωB97M-V": 65.1, "PBE0-D3(BJ)": 60.5, "r²SCAN-D4": 49.0, "LC-ωPBE-D3(BJ)": 68.2, "ωB97M-V in C-PCM": 62.2}], "agreement": {"margin": 4.0, "all methods": {"on_each_member's_sign": {"agree": 20, "disagree": 0}, "on_each_pair's_order": {"agree": 138, "disagree": 8, "too_close_to_tell": 44}}, "PBE0-D3(BJ) against ωB97M-V": {"on_each_member's_sign": {"agree": 20, "disagree": 0}, "on_each_pair's_order": {"agree": 153, "disagree": 0, "too_close_to_tell": 37}, "mean_difference": 0.215, "mean_absolute_difference_as_percent_of_the_mean_size": 6.5, "mean_absolute_difference_in_changes_between_members_as_percent_of_their_mean_size": 24.1}, "r²SCAN-D4 against ωB97M-V": {"on_each_member's_sign": {"agree": 20, "disagree": 0}, "on_each_pair's_order": {"agree": 155, "disagree": 0, "too_close_to_tell": 35}, "mean_difference": -6.6, "mean_absolute_difference_as_percent_of_the_mean_size": 13.0, "mean_absolute_difference_in_changes_between_members_as_percent_of_their_mean_size": 29.0}, "LC-ωPBE-D3(BJ) against ωB97M-V": {"on_each_member's_sign": {"agree": 20, "disagree": 0}, "on_each_pair's_order": {"agree": 164, "disagree": 0, "too_close_to_tell": 26}, "mean_difference": 2.41, "mean_absolute_difference_as_percent_of_the_mean_size": 5.7, "mean_absolute_difference_in_changes_between_members_as_percent_of_their_mean_size": 14.9}, "ωB97M-V in C-PCM against ωB97M-V": {"on_each_member's_sign": {"agree": 20, "disagree": 0}, "on_each_pair's_order": {"agree": 150, "disagree": 4, "too_close_to_tell": 36}, "mean_difference": 3.21, "mean_absolute_difference_as_percent_of_the_mean_size": 10.3, "mean_absolute_difference_in_changes_between_members_as_percent_of_their_mean_size": 32.4}}}, {"quantity": "the free energy of the whole reaction with the neutral reagent, between separate molecules with no explicit water at 25 °C, in kJ/mol", "methods_and_checks": ["Each cluster is a free molecule, whose name gives the bond that breaks after a dash, or as atoms 1 and 2 of its SMILES, and one step's rate isn't a film's etch rate. The functionals' values are def2-TZVPD single points by PySCF 2.15.1, in SMD water unless another continuum is named, on B3LYP-D4's structures, which a learned potential proposed, and with B3LYP-D4's vibrations. Any CCSD(T) is Psi4 1.11's DLPNO, with MP2's correction to the basis limit and ωB97M-V's solvation. The separate reactants are the cluster alone, and the etchant with its waters, each at 1 mol/L but for water, which is pure.", "Against eight measured equilibria, ωB97M-V's net reactions are 28 kJ/mol (109%) too favourable for the four in which HF replaces a borate's OH, and 6 (47%) off on average for the rest.", {"for": ["HF"], "about": "Against the NBS tables (Wagman et al., J. Phys. Chem. Ref. Data 11, Suppl. 2, 1982), ωB97M-V in SMD hydrates a lone HF 14 kJ/mol (43%) too weakly, and a water 4 kJ/mol (16%) too strongly, which by itself makes the side with HF too high."}], "members": [{"member": "water", "ωB97M-V": -37.4, "PBE0-D3(BJ)": -34.0, "r²SCAN-D4": -40.1, "LC-ωPBE-D3(BJ)": -32.0, "CCSD(T)": -36.2, "ωB97M-V in C-PCM": -41.6}, {"member": "HF", "ωB97M-V": -76.6, "PBE0-D3(BJ)": -71.6, "r²SCAN-D4": -81.1, "LC-ωPBE-D3(BJ)": -70.3, "CCSD(T)": -75.4, "ωB97M-V in C-PCM": -78.3}, {"member": "H₃PO₄", "ωB97M-V": -37.0, "PBE0-D3(BJ)": -34.9, "r²SCAN-D4": -38.5, "LC-ωPBE-D3(BJ)": -34.7, "CCSD(T)": -37.3, "ωB97M-V in C-PCM": -42.5}], "agreement": {"margin": 4.0, "all methods": {"on_each_member's_sign": {"agree": 3, "disagree": 0}, "on_each_pair's_order": {"agree": 2, "disagree": 0, "too_close_to_tell": 1}}, "PBE0-D3(BJ) against ωB97M-V": {"on_each_member's_sign": {"agree": 3, "disagree": 0}, "on_each_pair's_order": {"agree": 2, "disagree": 0, "too_close_to_tell": 1}, "mean_difference": 3.5, "mean_absolute_difference_as_percent_of_the_mean_size": 7.0, "mean_absolute_difference_in_changes_between_members_as_percent_of_their_mean_size": 7.3}, "r²SCAN-D4 against ωB97M-V": {"on_each_member's_sign": {"agree": 3, "disagree": 0}, "on_each_pair's_order": {"agree": 2, "disagree": 0, "too_close_to_tell": 1}, "mean_difference": -2.9, "mean_absolute_difference_as_percent_of_the_mean_size": 5.8, "mean_absolute_difference_in_changes_between_members_as_percent_of_their_mean_size": 7.6}, "LC-ωPBE-D3(BJ) against ωB97M-V": {"on_each_member's_sign": {"agree": 3, "disagree": 0}, "on_each_pair's_order": {"agree": 2, "disagree": 0, "too_close_to_tell": 1}, "mean_difference": 4.67, "mean_absolute_difference_as_percent_of_the_mean_size": 9.3, "mean_absolute_difference_in_changes_between_members_as_percent_of_their_mean_size": 10.1}, "CCSD(T) against ωB97M-V": {"on_each_member's_sign": {"agree": 3, "disagree": 0}, "on_each_pair's_order": {"agree": 2, "disagree": 0, "too_close_to_tell": 1}, "mean_difference": 0.7, "mean_absolute_difference_as_percent_of_the_mean_size": 1.8, "mean_absolute_difference_in_changes_between_members_as_percent_of_their_mean_size": 3.8}, "ωB97M-V in C-PCM against ωB97M-V": {"on_each_member's_sign": {"agree": 3, "disagree": 0}, "on_each_pair's_order": {"agree": 2, "disagree": 0, "too_close_to_tell": 1}, "mean_difference": -3.8, "mean_absolute_difference_as_percent_of_the_mean_size": 7.5, "mean_absolute_difference_in_changes_between_members_as_percent_of_their_mean_size": 9.6}}}]}